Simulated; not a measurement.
{"formula": "TaMo2Se6", "space_group": "C2/m", "property": "Bader charges", "method": {"name": "r²SCAN+rVV10, with Bader's analysis of the density", "program": "our DFT code", "known_error": "In our tests on over 100 crystals, our DFT code's and VASP's mean charges of an element differed by 0.01 e in the median, and by about 0.3 e at most, in perchlorates, where our DFT code's match a calculation with all the electrons."}, "notes": ["Sites are numbered by element in the order of the structure's list, and are given only where an element's atoms differ by 0.05 e or more.", "A Bader charge is not an oxidation state: in a salt it's usually smaller, and in an alloy it also counts how the atoms share the space.", "Our own script averages the atoms' charges, and gives any maximum of the density on a bond between two like atoms of a non-metal or metalloid to those atoms.", "Electrons between the atoms, as in an electride, count as an atom's unless the density has a maximum there.", "The values leave out spin–orbit coupling."], "values": {"mean_charges_e": {"Ta": 1.85, "Mo": 1.05, "Se": -0.66}, "charges_of_unlike_sites_e": {"Se1": -0.73, "Se2": -0.5, "Se3": -0.75}, "mean_basin_volumes_Å3": {"Ta": 13.0, "Mo": 13.7, "Se": 26.2}}, "structure": {"cell": {"a": 16.499, "b": 3.373, "c": 7.627, "beta": 111.48}, "sites": [["Ta", "2a", 0, 0, 0], ["Mo", "4i", 0.3152, 0, 0.622], ["Se", "4i", 0.1668, 0, 0.1012], ["Se", "4i", 0.1618, 0, 0.6013], ["Se", "4i", 0.4926, 0, 0.7419]], "relaxed_in": "r²SCAN+rVV10", "starting_structure": "a calculated one from the Alexandria database"}, "ground_state": {"method": "r²SCAN+rVV10", "program": "our DFT code", "energy_above_hull_meV_per_atom": 97, "magnetic_order": "none"}, "run_times": {"this_property": ["Our DFT code, r²SCAN+rVV10 single point with Bader charges (9 atoms, 450 k-points): 16 s on 16 vCPUs (Intel Xeon)."]}}